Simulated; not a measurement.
{"formula": "Mg7Ag2Ga", "space_group": "P3m1", "property": "plasma frequency and Fermi velocity", "method": {"name": "r²SCAN", "program": "The DFT code and BoltzTraP2 26.3.1", "known_error": "In our tests on 28 metals, its plasma frequencies missed the measured ones by 13% in the median and were mostly too high, most of all in the magnets Fe and FeSn, at 1.7 and 2.6 times the measured."}, "notes": ["BoltzTraP2 interpolated the bands from 1791 irreducible k-points. The sums over the Fermi surface are at 300 K, without spin–orbit coupling. The plasma frequency is Drude's, unscreened. All electrons are taken to have one mean free path λ, which isn't calculated. Correlations that make electrons heavier are left out."], "values": {"plasma_frequency_eV": 5.57, "rms_fermi_velocity_1e5_m_per_s": 8.5, "resistivity_times_mean_free_path_1e-16_ohm_m2": 14.5, "lowest_plasma_frequency_eV": 4.61, "highest_plasma_frequency_eV": 5.99, "resistivity_times_mean_free_path_along_best_axis_1e-16_ohm_m2": 12.8, "resistivity_times_mean_free_path_along_worst_axis_1e-16_ohm_m2": 19.8}, "structure": {"cell": {"a": 4.642, "c": 11.466}, "sites": [["Mg", "1a", 0, 0, 0], ["Mg", "1a", 0, 0, 0.2582], ["Mg", "1a", 0, 0, 0.5252], ["Mg", "1b", "1/3", "2/3", 0.3685], ["Mg", "1b", "1/3", "2/3", 0.8502], ["Mg", "1c", "2/3", "1/3", 0.1467], ["Mg", "1c", "2/3", "1/3", 0.6804], ["Ag", "1a", 0, 0, 0.7625], ["Ag", "1b", "1/3", "2/3", 0.109], ["Ga", "1c", "2/3", "1/3", 0.4205]], "relaxed_in": "r²SCAN", "starting_structure": "a calculated one from the Alexandria database"}, "ground_state": {"method": "r²SCAN", "program": "dft", "energy_above_hull_meV_per_atom": 78, "magnetic_order": "none"}, "notes_on_the_results": {"notes": ["The plasma frequency is 5.99 eV in the ab plane and 4.61 along c, with a root mean square of 5.57. On their own k-mesh, these sums have 0.35 states per eV and atom at the Fermi level.", "The resistivity times λ is 12.8 × 10⁻¹⁶ Ω m² in the ab plane and 19.8 along c, with a harmonic mean of 14.5."]}, "run_times": {"this_property": ["r²SCAN single point with band energies (10 atoms, 243 k-points, bands at 50 k-points): 35 s on 4 vCPUs (Intel Xeon).", "r²SCAN single point with band energies, 9 runs (10 atoms, 243 k-points): from 10 s (bands at 119 k-points) to 38 s (bands at 896 k-points) on 16 vCPUs, summing to 3.4 min.", "BoltzTraP2, band interpolation and Boltzmann transport, 5 runs (10 atoms, 8 bands): from 11 s (50 irreducible k-points) to 35 s (1,791 irreducible k-points) on 4 vCPUs (AMD EPYC), summing to 1.7 min.", "Together these used 64 vCPU-minutes."]}}